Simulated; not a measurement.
{"series": "RhCl(PF3)* → RhCl* + PF3* on Rh(111)", "what_changes": "the layer that covers the face", "about": "These values are gathered from the members' own records, and the series may have further members that aren't given here. A pair of members is compared in the methods that have both. The methods disagree on it if two put it in opposite orders, each by more than any stated margin, and it's otherwise too close to tell if one is within that margin. Signs are counted likewise. A percentage is null where the mean size is within the margin. Agreement between methods doesn't show that they're right.", "quantities": [{"quantity": "the top above the reactants, in eV", "methods_and_checks": ["Plane-wave PAW DFT. rev-vdW-DF2 made the structures and vibrations, from starts that learned potentials proposed, and r²SCAN+rVV10, optB88-vdW and RPBE are single points on those structures. optB88-vdW is close kin to rev-vdW-DF2, so their agreement shows little. RPBE has no dispersion, so it binds large fragments too weakly, to the slab and to each other. A star marks what is adsorbed. Energies are electronic, with no zero-point energy unless they say so. PET-MAD ran with D3 dispersion. A covered cell keeps its whole layer, and no barrier to getting through that is counted. Against 15 barriers of small molecules on Ru, Rh, Ir and NiAl, derived from measurements (three are those of functionals that match molecular beams, one of them RPBE), the mean absolute error was 0.41 eV (46% of the mean size) in rev-vdW-DF2, 0.50 (55%) in r²SCAN+rVV10, 0.35 (39%) in optB88-vdW and 0.16 (18%) in RPBE. On average rev-vdW-DF2 put the 7 from the gas 0.56 eV (77%) too low, the 5 splittings on the surface 0.29 eV (31%) too low and the 3 recombinations 0.28 eV (22%) too high. In rev-vdW-DF2, 29 differences between them of over 0.2 eV (0.87 on average) were 58% off, and 86% had the right sign. So rev-vdW-DF2 missed our pass mark (0.2 eV and 25%, with differences under 50% off and 85% right in sign). RPBE met it. Trends between faces are barely tested. No measured case had a halogen, a precursor or a large ligand, or was on Mo or a silicide. That check is of clean faces. Among spectators only two values were checked, water's binding among O on Ru and CO's barrier to burning among O on Rh (with 0.44 of a layer, against the measured 0.5), and the mean absolute error was 0.18 eV (20% of the mean size) in rev-vdW-DF2, 0.33 (37%) in r²SCAN+rVV10, 0.18 (21%) in optB88-vdW and 0.27 (30%) in RPBE. These are too few for a pass."], "members": [{"member": "none", "rev-vdW-DF2": 0.46, "r²SCAN+rVV10": 0.5, "optB88-vdW": 0.46, "RPBE": 0.53}, {"member": "CN*, 2 in the cell, or 2.0 a nm²", "note": "Its own record lists doubts.", "r²SCAN+rVV10": 1.11, "optB88-vdW": 1.25, "RPBE": 1.26}, {"member": "CO*, 4 in the cell, or 4.0 a nm²", "rev-vdW-DF2": 0.49, "r²SCAN+rVV10": 0.52, "optB88-vdW": 0.55, "RPBE": 0.73}, {"member": "I*, 4 in the cell, or 4.0 a nm²", "note": "Its own record lists doubts.", "rev-vdW-DF2": 1.11, "r²SCAN+rVV10": 0.99, "optB88-vdW": 1.11, "RPBE": 1.48}, {"member": "N*, 6 in the cell, or 6.0 a nm²", "note": "Its own record lists doubts. ", "rev-vdW-DF2": 1.15, "r²SCAN+rVV10": 1.07, "optB88-vdW": 1.17, "RPBE": 1.45}, {"member": "O*, 6 in the cell, or 6.0 a nm²", "note": "Its own record lists doubts. ", "rev-vdW-DF2": 0.88, "r²SCAN+rVV10": 0.79, "optB88-vdW": 0.97, "RPBE": 1.23}]}]}